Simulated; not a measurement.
{"material": "amorphous SiO₂/largely crystalline HfO₂ with an oxide layer of 50% Ca and 50% Sc", "family": "dipole layers between amorphous silica and largely crystalline hafnia", "design": {"dopant": "Sc", "codopant": "Ca", "share": 50}, "added_cations_1e14_per_cm2": {"Ca": 3.63, "Sc": 3.63}, "method": "Learned potentials made this structure. NEP89 quenched the two films, and PET-MAD relaxed them, and then, with every mass set to 25 u, melted the middle of the stack at 5000 K, held it at 3200 K for 4.5 ps, cooled it to 1400 K in 9 ps and then to 100 K, and relaxed it. r²SCAN at 500 eV (PAW, Γ point, dipole correction) then relaxed it for up to 12 steps, towards 0.12 eV/Å. Atoms tagged 0 stayed where the potentials put them, and those tagged 2 moved as one body. The undoped stacks' and crystalline oxides' values were calculated beforehand in the DFT code, with the same PAW files. A threshold shift is the vacuum step of a blank, which is the same stack with a layer of HfO₂, less this stack's.", "check_against_measurements": "This method missed its check: for six elements, differences between mean shifts were 0.32 V off, where 0.25 was allowed and predicting no change gives 0.44. That supports a large change's direction, and not its size. The other quantities are unchecked. No measured shift was compared for Ca. Measured with Sc alone, in other stacks: −0.05 V for a whole film of its oxide, with fixed charge taken out (Adachi et al., ECS Transactions 11(4), 157, 2007).", "limits": "There is no silicon channel, gate metal or fixed charge, and the layer was put at the interface by hand. The potentials have no explicit long-range electrostatics. PET-MAD's energies favour large dipoles more than r²SCAN's do, so it probably exaggerates differences between layers. The slab's free faces can set its gap. The melt's height is fixed by an assumed volume for each oxide, which the added thickness mostly repeats.", "note": "This is one small glass. Its step scatters from glass to glass by 0.6 to 1.2 V, depending on the layer, so only the mean of many is a prediction. A state's shares are as the DFT code divides it among the atoms, and another division would give other shares.", "zero_of_the_shifts": "The blank only adds HfO₂ to HfO₂, which should shift nothing, yet its vacuum step lies 0.26 ± 0.05 V from that of the stack with no layer, for an unknown cause. So the zero of these shifts is unsure by about that much, and those from the blank were mostly more negative than the measured ones.", "threshold_shift_of_all_cells_V": {"mean": -0.496, "standard_error": 0.076, "cells": 128, "mean_from_the_stack_with_no_layer": -0.231}, "r2SCAN": {"vacuum_step_hafnia_less_silica_eV": -1.224, "slab_gap_eV": 4.04, "highest_filled_state_shares": {"Si": 0.05, "O": 0.94, "Hf": 0.0, "Sc": 0.0, "Ca": 0.01}, "lowest_empty_state_shares": {"Si": 0.0, "O": 0.4, "Hf": 0.6, "Sc": 0.0, "Ca": 0.0}, "threshold_shift_V": -0.571, "largest_force_left_eV_per_angstrom": 0.053, "dopants": {"Ca": {"effective_coordination_number": 4.55, "oxygen_bond_angstrom": 2.34, "share_of_its_oxygens_on_Si": 0.62, "share_of_its_oxygens_on_Hf": 0.31}, "Sc": {"effective_coordination_number": 4.72, "oxygen_bond_angstrom": 2.062, "share_of_its_oxygens_on_Si": 0.53, "share_of_its_oxygens_on_Hf": 0.47}}, "Si_O_Si_bridges": 42, "oxygens_on_one_Si": 12, "O_O_bonds": 0}, "structure_from_the_learned_potentials": {"cell_angstrom": [10.5, 10.5, 29.0], "elements": "Si O O Si O O Si O O O O O O O O O O O Si Si O Si O O O O Si Si O O Si O O Si Si O Si O Si Si O O O O Si Si O O O O O O O Si Si O O O Si Si Si O O Si O O O Si O O O Si O O O O Hf O O O O Hf O O O O Hf O O O O O O Hf O Hf O O Hf O O O O Hf Hf Hf Hf Hf O Hf Hf Hf Hf O Hf Hf Hf O Hf O O O O Hf O Hf O O O O O O O O O O Hf O O Hf O Hf O O Sc O Ca Sc O Ca O O Sc O O Sc O O Ca O Ca O", "tags": "001001101000110110010000100110111011001001111000011011011100100101110101111211211112112222121222212212221121211121221122111221112212122211222112111111111111111111", "positions_angstrom": [[9.808, 4.388, 6.253], [6.827, 3.411, 8.046], [2.382, 1.655, 15.031], [0.954, 9.727, 6.7], [6.502, 7.398, 5.704], [3.359, 4.863, 10.968], [2.998, 4.494, 9.387], [2.878, 5.903, 8.608], [8.575, 7.411, 10.083], [0.759, 0.532, 5.714], [5.803, 4.938, 6.256], [9.678, 7.114, 7.708], [5.974, 4.467, 15.468], [6.136, 0.615, 12.758], [9.866, 4.404, 7.867], [3.06, 8.421, 9.299], [9.872, 3.136, 10.334], [4.779, 7.23, 7.541], [6.358, 0.833, 6.688], [9.504, 1.647, 10.942], [8.28, 4.0, 5.858], [10.03, 7.358, 6.145], [0.396, 3.266, 5.76], [7.738, 0.859, 7.587], [4.848, 6.846, 10.205], [0.888, 8.255, 6.019], [6.811, 3.658, 6.45], [0.859, 9.81, 11.938], [4.979, 9.634, 10.589], [4.859, 0.7, 7.404], [0.026, 4.283, 9.353], [0.938, 9.645, 13.565], [6.253, 3.209, 13.018], [3.263, 0.778, 7.838], [5.852, 3.436, 9.409], [6.036, 4.673, 10.467], [3.914, 7.117, 8.884], [10.159, 9.804, 7.722], [9.805, 3.439, 15.076], [6.037, 6.415, 6.899], [4.265, 3.652, 8.865], [0.151, 8.572, 11.103], [6.129, 2.191, 10.44], [1.578, 3.77, 9.286], [4.885, 5.561, 11.201], [0.844, 1.93, 6.565], [7.196, 6.24, 8.058], [6.655, 10.052, 5.707], [10.175, 5.834, 5.578], [0.724, 3.66, 14.2], [0.116, 5.746, 10.135], [2.39, 1.992, 7.128], [2.438, 9.728, 11.521], [6.639, 1.933, 12.016], [7.415, 8.677, 6.101], [0.223, 0.8, 11.632], [3.184, 3.868, 13.591], [3.142, 0.663, 9.442], [9.21, 0.554, 8.234], [8.287, 7.394, 8.476], [2.264, 3.222, 14.768], [6.299, 2.237, 5.843], [8.869, 8.301, 5.457], [3.469, 9.736, 10.222], [10.222, 1.77, 7.764], [9.998, 6.473, 12.474], [8.292, 1.876, 11.97], [6.851, 3.394, 14.543], [7.6, 8.695, 7.744], [8.991, 0.608, 9.808], [2.43, 9.941, 7.368], [9.936, 7.066, 11.002], [8.094, 0.453, 17.896], [8.008, 8.401, 17.952], [6.294, 5.423, 19.789], [6.261, 9.014, 23.532], [6.419, 4.447, 17.934], [2.77, 8.001, 19.537], [2.763, 9.017, 23.534], [9.706, 2.742, 19.686], [9.766, 8.028, 19.706], [9.752, 9.472, 18.161], [9.705, 9.739, 16.078], [4.508, 6.611, 21.529], [1.04, 5.66, 17.912], [4.508, 8.209, 17.746], [4.506, 2.613, 23.106], [9.759, 6.575, 23.491], [1.01, 9.336, 21.72], [2.76, 3.762, 23.543], [8.019, 5.677, 17.878], [6.257, 1.32, 23.476], [2.98, 2.727, 19.265], [2.76, 10.451, 22.0], [1.002, 1.365, 21.521], [6.262, 10.452, 22.004], [4.506, 1.361, 21.52], [2.451, 6.563, 14.369], [9.761, 10.455, 22.006], [9.761, 9.019, 23.538], [9.773, 5.495, 19.87], [4.511, 9.334, 21.715], [8.01, 1.364, 21.524], [4.511, 7.867, 23.11], [0.99, 1.612, 19.365], [7.941, 1.745, 19.382], [1.007, 2.613, 23.111], [2.605, 4.33, 18.098], [6.254, 3.762, 23.533], [0.997, 6.958, 19.471], [7.986, 6.972, 19.44], [9.741, 4.263, 18.23], [8.012, 7.868, 23.111], [6.186, 7.964, 19.616], [6.258, 5.202, 22.01], [2.758, 5.203, 22.016], [4.5, 6.833, 19.358], [5.989, 2.761, 19.077], [1.01, 7.869, 23.116], [9.758, 1.323, 23.481], [4.498, 5.295, 17.886], [2.707, 0.202, 19.822], [4.421, 0.285, 17.792], [9.76, 5.205, 22.017], [8.013, 6.613, 21.528], [2.759, 9.41, 17.974], [9.825, 0.24, 19.821], [8.055, 3.16, 17.827], [8.01, 4.087, 21.723], [8.014, 9.336, 21.718], [2.736, 5.472, 19.862], [2.76, 6.574, 23.487], [6.273, 0.238, 19.802], [2.756, 1.32, 23.471], [1.009, 4.089, 21.728], [6.263, 6.572, 23.481], [6.192, 9.427, 17.995], [0.914, 8.23, 17.788], [4.505, 4.085, 21.718], [8.008, 2.616, 23.11], [9.757, 3.764, 23.543], [4.492, 1.416, 19.437], [0.932, 3.107, 17.959], [1.006, 6.616, 21.533], [4.182, 5.326, 14.472], [1.05, 0.339, 17.768], [5.956, 8.926, 12.263], [2.715, 8.575, 14.108], [6.759, 1.972, 15.309], [4.938, 0.483, 14.843], [5.029, 5.975, 12.736], [4.497, 9.012, 13.868], [0.864, 0.279, 15.529], [6.507, 9.851, 16.068], [9.964, 4.607, 16.181], [8.098, 0.553, 15.898], [2.78, 4.158, 16.032], [9.831, 1.866, 15.487], [0.608, 6.655, 15.937], [2.421, 9.417, 15.915], [1.395, 5.211, 12.542], [8.423, 3.801, 14.316]]}, "structure_after_r2SCAN": {"cell_angstrom": [10.5, 10.5, 29.0], "elements": "Si O O Si O O Si O O O O O O O O O O O Si Si O Si O O O O Si Si O O Si O O Si Si O Si O Si Si O O O O Si Si O O O O O O O Si Si O O O Si Si Si O O Si O O O Si O O O Si O O O O Hf O O O O Hf O O O O Hf O O O O O O Hf O Hf O O Hf O O O O Hf Hf Hf Hf Hf O Hf Hf Hf Hf O Hf Hf Hf O Hf O O O O Hf O Hf O O O O O O O O O O Hf O O Hf O Hf O O Sc O Ca Sc O Ca O O Sc O O Sc O O Ca O Ca O", "tags": "001001101000110110010000100110111011001001111000011011011100100101110101111211211112112222121222212212221121211121221122111221112212122211222112111111111111111111", "positions_angstrom": [[9.808, 4.388, 6.253], [6.827, 3.411, 8.046], [2.29, 1.546, 14.487], [0.954, 9.727, 6.7], [6.502, 7.398, 5.704], [3.382, 4.904, 10.908], [3.003, 4.493, 9.364], [2.878, 5.903, 8.608], [8.535, 7.391, 10.085], [0.759, 0.532, 5.714], [5.803, 4.938, 6.256], [9.678, 7.114, 7.708], [5.885, 4.416, 15.168], [6.281, 0.442, 12.629], [9.866, 4.404, 7.867], [3.051, 8.411, 9.294], [9.847, 3.153, 10.296], [4.779, 7.23, 7.541], [6.358, 0.833, 6.688], [9.502, 1.662, 10.886], [8.28, 4.0, 5.858], [10.03, 7.358, 6.145], [0.396, 3.266, 5.76], [7.738, 0.859, 7.587], [4.886, 6.837, 10.175], [0.888, 8.255, 6.019], [6.811, 3.658, 6.45], [0.825, 9.808, 11.731], [5.014, 9.631, 10.507], [4.859, 0.7, 7.404], [0.021, 4.289, 9.34], [0.757, 9.516, 13.312], [6.064, 3.055, 12.778], [3.263, 0.778, 7.838], [5.848, 3.399, 9.381], [6.059, 4.624, 10.437], [3.914, 7.117, 8.884], [10.159, 9.804, 7.722], [9.694, 3.367, 14.594], [6.037, 6.415, 6.899], [4.265, 3.652, 8.865], [0.157, 8.604, 10.829], [6.127, 2.086, 10.305], [1.574, 3.781, 9.296], [4.919, 5.534, 11.158], [0.844, 1.93, 6.565], [7.196, 6.24, 8.058], [6.655, 10.052, 5.707], [10.175, 5.834, 5.578], [0.625, 3.548, 13.712], [0.093, 5.748, 10.129], [2.39, 1.992, 7.128], [2.443, 9.689, 11.475], [6.629, 1.794, 11.865], [7.415, 8.677, 6.101], [0.28, 0.839, 11.486], [3.116, 3.859, 13.202], [3.134, 0.662, 9.438], [9.21, 0.554, 8.234], [8.287, 7.394, 8.476], [2.169, 3.111, 14.279], [6.299, 2.237, 5.843], [8.869, 8.301, 5.457], [3.5, 9.73, 10.187], [10.222, 1.77, 7.764], [10.068, 6.629, 12.449], [8.288, 1.875, 11.899], [6.72, 3.311, 14.258], [7.6, 8.695, 7.744], [8.964, 0.592, 9.795], [2.43, 9.941, 7.368], [9.941, 7.112, 10.941], [7.978, 0.421, 17.318], [7.886, 8.366, 17.415], [6.142, 5.412, 19.226], [6.131, 8.998, 22.96], [6.29, 4.416, 17.373], [2.645, 7.972, 19.008], [2.633, 9.0, 22.962], [9.578, 2.723, 19.129], [9.639, 8.009, 19.158], [9.616, 9.45, 17.635], [9.579, 9.641, 15.556], [4.377, 6.595, 20.958], [0.912, 5.661, 17.328], [4.382, 8.196, 17.217], [4.376, 2.597, 22.534], [9.629, 6.559, 22.919], [0.879, 9.32, 21.149], [2.629, 3.746, 22.972], [7.891, 5.658, 17.316], [6.127, 1.304, 22.905], [2.847, 2.701, 18.722], [2.63, 10.435, 21.429], [0.872, 1.349, 20.949], [6.131, 10.435, 21.432], [4.375, 1.344, 20.948], [2.35, 6.513, 14.05], [9.63, 10.439, 21.435], [9.631, 9.002, 22.967], [9.649, 5.482, 19.31], [4.38, 9.318, 21.143], [7.88, 1.348, 20.953], [4.381, 7.851, 22.539], [0.858, 1.604, 18.812], [7.819, 1.715, 18.8], [0.877, 2.597, 22.539], [2.455, 4.318, 17.583], [6.124, 3.746, 22.962], [0.87, 6.938, 18.902], [7.86, 6.94, 18.88], [9.612, 4.248, 17.681], [7.882, 7.851, 22.539], [6.062, 7.944, 19.069], [6.128, 5.186, 21.438], [2.628, 5.186, 21.444], [4.375, 6.807, 18.796], [5.849, 2.736, 18.506], [0.88, 7.853, 22.544], [9.627, 1.306, 22.91], [4.34, 5.31, 17.287], [2.595, 0.178, 19.252], [4.323, 0.282, 17.206], [9.629, 5.189, 21.445], [7.883, 6.597, 20.957], [2.647, 9.388, 17.473], [9.682, 0.233, 19.269], [7.932, 3.154, 17.296], [7.88, 4.071, 21.152], [7.883, 9.32, 21.146], [2.606, 5.455, 19.312], [2.63, 6.558, 22.915], [6.146, 0.22, 19.24], [2.625, 1.304, 22.9], [0.878, 4.072, 21.157], [6.132, 6.555, 22.91], [6.083, 9.39, 17.474], [0.799, 8.234, 17.25], [4.375, 4.068, 21.147], [7.878, 2.6, 22.539], [9.627, 3.748, 22.971], [4.372, 1.405, 18.866], [0.802, 3.095, 17.424], [0.875, 6.6, 20.961], [4.027, 5.271, 14.313], [0.902, 0.325, 17.233], [6.015, 8.755, 12.126], [2.65, 8.513, 13.694], [6.6, 1.93, 15.07], [4.735, 0.4, 14.575], [5.078, 5.949, 12.681], [4.427, 8.931, 13.539], [0.749, 0.227, 15.083], [6.414, 9.718, 15.539], [9.875, 4.578, 15.642], [7.962, 0.421, 15.291], [2.7, 3.982, 15.577], [9.709, 1.798, 15.0], [0.303, 6.748, 15.332], [2.374, 9.445, 15.444], [1.401, 5.214, 12.281], [8.263, 3.737, 13.922]]}, "run_times": ["melt and quench of 2 cells with the learned potential PET-MAD, 64 runs (162 atoms): 2,606 to 8,072 s each on 4 vCPUs (AMD EPYC, Intel Xeon).", "r²SCAN relaxation, 128 runs (162 atoms): 84 to 991 s each on 16 vCPUs (AMD EPYC, Intel Xeon).", "HSE06 single point, 4 runs (162 atoms): 425 to 813 s each on 16 vCPUs (AMD EPYC, Intel Xeon)."]}